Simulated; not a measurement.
{"formula": "Y5Bi3", "space_group": "P6_3/mcm", "property": "plasma frequency and Fermi velocity", "method": {"name": "r²SCAN+rVV10", "program": "The DFT code and BoltzTraP2 26.3.1", "known_error": "In our tests on 28 metals, its plasma frequencies missed the measured ones by 13% in the median and were mostly too high, most of all in the magnets Fe and FeSn, at 1.7 and 2.6 times the measured."}, "notes": ["BoltzTraP2 interpolated the bands from 1785 irreducible k-points. The sums over the Fermi surface are at 300 K, without spin–orbit coupling. The plasma frequency is Drude's, unscreened. All electrons are taken to have one mean free path λ, which isn't calculated. Correlations that make electrons heavier are left out.", "These are the figures of the magnetic order that is given, and can change much with that order."], "caution": "The crystal's structure or ground state is in some doubt; see the notes after the results.", "structure": {"cell": {"a": 9.131, "c": 6.374}, "sites": [["Y", "4d", "1/3", "2/3", 0], ["Y", "6g", 0.2457, 0, 0.25], ["Bi", "6g", 0.6123, 0, 0.25]], "relaxed_in": "r²SCAN+rVV10", "starting_structure": "a calculated one from the Open Quantum Materials Database"}, "values": {"plasma_frequency_eV": 2.43, "rms_fermi_velocity_1e5_m_per_s": 3.22, "resistivity_times_mean_free_path_1e-16_ohm_m2": 30.1, "lowest_plasma_frequency_eV": 2.03, "highest_plasma_frequency_eV": 3.08, "resistivity_times_mean_free_path_along_best_axis_1e-16_ohm_m2": 20.2, "resistivity_times_mean_free_path_along_worst_axis_1e-16_ohm_m2": 39.9, "spin_polarisation_of_current_percent": 30}, "ground_state": {"method": "r²SCAN+rVV10", "program": "dft", "energy_above_hull_meV_per_atom": 0, "magnetic_order": "ferromagnetic", "kind_of_order_is_decided_in_this_method": false}, "notes_on_the_results": {"notes": ["The plasma frequency is 2.03 eV in the ab plane and 3.08 along c, with a root mean square of 2.43.", "The resistivity times λ is 39.9 × 10⁻¹⁶ Ω m² in the ab plane and 20.2 along c, with a harmonic mean of 30.1.", "The mean plasma frequency is 1.96 eV for the majority spin and 1.44 eV for the minority spin, which add in squares. In these sums the two spins have 0.27 and 0.36 states per eV and atom, with root-mean-square velocities of 3.98 and 2.51 × 10⁵ m/s. With one relaxation time, the current's spin polarisation is 30%, in favour of the majority spin.", "The remaining notes are on the crystal's structure and ground state.", "The magnetic order is undecided, since the lowest states are too close to rank with confidence. DFT often gives a metal weak moments that the real one lacks, so this one's may not be real."]}, "run_times": {"this_property": ["r²SCAN+rVV10 single point with band energies, 13 runs (16 atoms, 288 k-points, spin-polarised): from 54 s (bands at 25 k-points) to 3.7 min (bands at 320 k-points) on 16 vCPUs, summing to 31 min.", "BoltzTraP2, band interpolation and Boltzmann transport, 6 runs (16 atoms, 15 bands): from 5 s (25 irreducible k-points) to 57 s (1,785 irreducible k-points) on 4 vCPUs (AMD EPYC), summing to 94 s.", "Together these used 8.5 vCPU-hours."]}}